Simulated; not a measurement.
{"formula": "Bi14O20(SO4)", "space_group": "Cm", "property": "refractive index and optical absorption", "method": {"name": "r²SCAN with spin–orbit coupling, by independent particles, with the shift that would give HSE06's gap without the coupling, and without excitons, local fields or phonons", "program": "dft", "known_error": "In our tests it missed 15 measured gaps of compounds of Tl, Pb or Bi by 0.4 eV on average, mostly too low, and eight refractive indices were 4% too high."}, "notes": ["Each transition is smeared by 0.1 eV, which limits how well an onset is placed.", "The remaining notes are on the crystal's structure and ground state.", "With spin–orbit coupling a gap in r²SCAN is usually too narrow, so it needn't be nearer the real one than the gap without."], "caution": "The crystal's structure or ground state is in some doubt; see the notes after the results.", "values": {"refractive_index_at_long_wavelengths": 2.28, "electronic_permittivity": 5.22, "refractive_index_at_589_nm": 2.39, "refractive_index_at_589_nm_by_polarisation": {"nearly perpendicular to the ab plane": 2.38, "at 4° from a": 2.39, "along b": 2.41}, "birefringence_at_long_wavelengths": 0.022, "birefringence_at_589_nm": 0.025, "abbe_number": 16, "onset_of_direct_absorption_at_1_per_μm_eV": 3.69, "onset_above_band_gap_eV": 0.12, "onset_of_direct_absorption_at_10_per_μm_eV": 3.95, "direct_absorption_at_589_nm_per_μm": 0, "efficiency_of_an_ideal_solar_cell_0.5_μm_thick_by_direct_absorption_percent": 0.6}, "structure": {"cell": {"a": 12.327, "b": 17.25, "c": 8.71, "beta": 134.94}, "sites": [["Bi", "2a", 0, 0, 0], ["Bi", "2a", 0.1094, 0, 0.682], ["Bi", "2a", 0.3404, 0, 0.5667], ["Bi", "2a", 0.7677, 0, 0.106], ["Bi", "4b", 0.0534, 0.1566, 0.3427], ["Bi", "4b", 0.1584, 0.3317, 0.7384], ["Bi", "4b", 0.2538, 0.169, 0.14], ["Bi", "4b", 0.3504, 0.3288, 0.5257], ["Bi", "4b", 0.4469, 0.1702, 0.9328], ["S", "2a", 0.5144, 0, 0.3302], ["O", "2a", 0.3479, 0, 0.1238], ["O", "2a", 0.5294, 0, 0.5165], ["O", "4b", 0.0499, 0.3778, 0.8315], ["O", "4b", 0.0508, 0.1225, 0.8353], ["O", "4b", 0.088, 0.4295, 0.3417], ["O", "4b", 0.1309, 0.2449, 0.1596], ["O", "4b", 0.176, 0.0773, 0.2791], ["O", "4b", 0.2311, 0.0787, 0.6422], ["O", "4b", 0.304, 0.2434, 0.6623], ["O", "4b", 0.2991, 0.2556, 0.0043], ["O", "4b", 0.3718, 0.423, 0.0338], ["O", "4b", 0.427, 0.4219, 0.3909], ["O", "4b", 0.4803, 0.256, 0.5119]], "relaxed_in": "r²SCAN", "starting_structure": "a calculated one from the Materials Project"}, "ground_state": {"method": "r²SCAN", "program": "dft", "energy_above_hull_meV_per_atom": 0, "magnetic_order": "none"}, "notes_on_the_results": {"notes": ["Every transition is moved up by 0.66 eV, which without the coupling would make the least direct gap 3.95 eV, as in HSE06. The coupling narrows r²SCAN's least direct gap by 0.34 eV, to 2.95 eV, which the shift makes 3.61 eV. It narrows r²SCAN's band gap by 0.37 eV, and the same change turns the 3.94 eV in HSE06 into 3.57 eV.", "The polarisations' onsets lie close together: their spread, from where one reaches 1 per μm to where all do, is 0.03 eV.", "Up to 11 eV, the mean ε₂, smoothed, has a peak of 6.9 at 5.1 eV.", "Without the coupling, by the same functional and shift, absorption would reach 1 per μm at 4.07 eV, which is 0.13 eV above its band gap of 3.94 eV; the index at 589 nm would be 2.32; the Abbe number would be 19.5; a film's efficiency would be 0.0%.", "The remaining notes are on the crystal's structure and ground state.", "The ground state's band edges weren't searched for again with spin–orbit coupling, so its gap with that may be too wide.", "Without spin–orbit coupling, a wide gap in r²SCAN of an oxide of Bi is typically within about 10% of the measured edge of absorption."]}, "run_times": {"this_property": ["r²SCAN single point (39 atoms, 16 k-points): 24 s on 4 vCPUs (AMD EPYC 9R45).", "r²SCAN single point (39 atoms, 72 k-points): 46 s on 16 vCPUs (AMD EPYC).", "HSE06 single point with band energies (39 atoms, 12 k-points, bands at 6 k-points): 96 s on 32 vCPUs (AMD EPYC).", "r²SCAN+SOC single point with band energies (39 atoms, 16 k-points, with a search for the band edges over many further k-points): 2.0 min on 16 vCPUs (AMD EPYC).", "r²SCAN+SOC single point with independent-particle optics (39 atoms, 3×3×3 k-mesh, 6×6×6 k-mesh for the optics, 264 empty bands): 70 min on 32 vCPUs (AMD EPYC).", "r²SCAN single point with independent-particle optics, 2 runs (39 atoms, 132 empty bands): 9.1 min (3×3×3 k-mesh, 6×6×6 k-mesh for the optics) and 21 min (36 k-points) on 16 vCPUs (AMD EPYC).", "Together these used 47 vCPU-hours."]}}